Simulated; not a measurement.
{"formula": "Na2CuP2O7", "space_group": "P2_1/c", "property": "band gap", "method": {"name": "HSE06, without phonons or spin–orbit coupling", "program": "dft", "known_error": "In our tests on nine magnetic oxides of copper, HSE06's gap was always wider than the measured one, by 1.4 eV on average."}, "notes": ["The least direct gap is taken within one spin.", "Excitations within a partly filled d shell can absorb light far below this gap.", "Coordinates of k are in the reciprocal axes of the conventional cell.", "The remaining notes are on the crystal's structure and ground state.", "A real form can lie above another if it is made at high pressure or temperature. DFT can also misrank two forms, as r²SCAN puts rutile above anatase, and hcp Co above bcc.", "r²SCAN can choose the wrong magnetic order, or give one to a crystal that really has none."], "caution": "The crystal's structure or ground state is in some doubt; see the notes after the results.", "values": {"band_gap_eV": 4.14, "gap_type": "between opposite spins", "valence_top_at": "zone-boundary point k = (0.5, 0, −0.5)", "conduction_bottom_at": "zone-boundary point k = (0.5, 0, 0)", "least_direct_gap_eV": 4.44, "least_direct_gap_at": "zone-boundary point k = (0.5, 0, 0)", "sizes_of_the_largest_moments_within_atomic_spheres_μB": {"Cu": 0.77}}, "structure": {"cell": {"a": 5.083, "b": 13.442, "c": 9.945, "beta": 117.69}, "sites": [["Na", "4e", 0.0798, 0.2092, 0.3464], ["Na", "4e", 0.4135, 0.113, 0.1313], ["Cu", "4e", 0.4431, 0.1557, 0.7408], ["P", "4e", 0.0208, 0.5355, 0.7255], ["P", "4e", 0.2288, 0.6781, 0.9562], ["O", "4e", 0.0861, 0.569, 0.2902], ["O", "4e", 0.0785, 0.2223, 0.5854], ["O", "4e", 0.1733, 0.5627, 0.9066], ["O", "4e", 0.2276, 0.114, 0.8515], ["O", "4e", 0.2626, 0.5506, 0.676], ["O", "4e", 0.3558, 0.7243, 0.8575], ["O", "4e", 0.4356, 0.6841, 0.1233]], "relaxed_in": "r²SCAN", "starting_structure": "a measured one from the Crystallography Open Database"}, "ground_state": {"method": "r²SCAN", "program": "dft", "energy_above_hull_meV_per_atom": 6, "band_gap_eV": 1.84, "magnetic_order": "ferromagnetic", "kind_of_order_is_decided_in_this_method": false}, "notes_on_the_results": {"notes": ["The valence top is in the majority spin, and the conduction bottom in the other.", "The remaining notes are on the crystal's structure and ground state.", "The crystal lies 6 meV per atom above another structure of this formula, a measured one (COD 1004113) in space group C2/c.", "The magnetic order is undecided, since the lowest states are too close to rank with confidence.", "The gap depends on the order: in r²SCAN and on the same k-points, another state, with opposed spins and no net moment, has a gap that is 0.06 eV wider."]}, "run_times": {"this_property": ["HSE06 single point with band energies (48 atoms, 12 k-points, bands at 4 k-points, spin-polarised): 88 s on 32 vCPUs (Intel Xeon)."]}}